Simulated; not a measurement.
{"formula": "BaAmO3", "space_group": "Imma", "property": "refractive index and optical absorption", "method": {"name": "r²SCAN by independent particles, moved to HSE06's gap, without excitons, local fields, phonons or spin–orbit coupling", "program": "dft", "known_error": "We have no test on magnets, and in our tests on 54 other crystals with direct gaps over 1.2 eV, it missed the refractive index measured below the gap by 3% on average."}, "notes": ["Spin–orbit coupling, which is left out, splits a partly filled f shell, and may change the gap and this spectrum markedly.", "The onsets share the error of HSE06's gap. We have no test on such magnets, and in our tests on four magnetic dioxides of actinides HSE06 missed the measured gap by 0.3 eV on average.", "The remaining notes are on the crystal's structure and ground state.", "Nearly all the compounds of Am from which the hull is built are copies of like elements' compounds, so a missing competing phase is likelier than usual.", "A partly filled 5f shell has several states in r²SCAN, and a calculation can end in one that is up to 0.1 eV per atom above the lowest, with another gap and another ranking of the magnetic orders. In our tests against measurement, r²SCAN bound trivalent americium too weakly, by about 0.8 eV for each Am atom, and tetravalent by 0.4. So it can make americium divalent where it really isn't.", "r²SCAN puts the filled 5f levels of americium too high and the empty ones too low, so the real gap may be much wider than r²SCAN's, as it was by 1.5 to 2 eV in our tests of three dioxides.", "r²SCAN can choose the wrong magnetic order, or give one to a crystal that really has none."], "caution": "Some of these results are doubtful; see the notes after them.", "values": {"refractive_index_at_long_wavelengths": 2.38, "electronic_permittivity": 5.68, "refractive_index_at_589_nm": 2.75, "refractive_index_at_589_nm_by_polarisation": {"along a": 2.87, "along b": 2.43, "along c": 2.91}, "birefringence_at_long_wavelengths": 0.258, "birefringence_at_589_nm": 0.487, "abbe_number": null, "onset_of_direct_absorption_at_1_per_μm_eV": 2.36, "onset_above_band_gap_eV": 0.48, "onset_of_direct_absorption_at_10_per_μm_eV": 2.77, "direct_absorption_at_589_nm_per_μm": 0, "efficiency_of_an_ideal_solar_cell_0.5_μm_thick_by_direct_absorption_percent": 12.2}, "structure": {"cell": {"a": 6.183, "b": 8.633, "c": 6.253}, "sites": [["Ba", "4e", 0, 0.25, 0.4935], ["Am", "4a", 0, 0, 0], ["O", "4e", 0, 0.25, 0.9246], ["O", "8g", 0.25, 0.0413, 0.25]], "relaxed_in": "r²SCAN", "starting_structure": "a guess, made by putting other elements into another crystal's structure, with its cell estimated from like compounds, by learned potentials and a fit to DFT's volumes"}, "ground_state": {"method": "r²SCAN", "program": "dft", "energy_above_hull_meV_per_atom": 0, "magnetic_order": "ferromagnetic"}, "notes_on_the_results": {"notes": ["Every transition is moved up by 1.81 eV, which makes the least direct gap 2.23 eV, as in HSE06. The band gap in HSE06 is 1.89 eV, and without phonons nothing is absorbed between the two.", "The transition across r²SCAN's least direct gap, at Γ, is forbidden or nearly so: its Kane energy 2|p|²/m is under 0.01 eV. No transition at that point up to 3.0 eV higher has a mean Kane energy of 1 eV.", "The polarisations' onsets lie close together: their spread, from where one reaches 1 per μm to where all do, is 0.04 eV.", "Up to 9 eV, the mean ε₂, smoothed by 0.1 eV, has peaks of 14 at 3.0 eV and 4.2 at 6.6 eV.", "The mean index rises by 0.5360 from 656 to 486 nm, for an Abbe number of 3.3, which doesn't count, since the crystal absorbs at or near those wavelengths.", "Sunlight (AM1.5G) offers 17.3 mA/cm² above the band gap of 1.89 eV, of which a film 500 nm thick on a mirror, with no reflection at its front, absorbs 8.4 by direct transitions. With only the radiative loss of a perfect absorber with that gap, a film's efficiency would be 12.2%. With so indirect a gap a real film also absorbs with a phonon's help, as silicon does, and could be far more efficient. That is as uncertain as the absorption near the edge.", "The shift exceeds the gap that it corrects, so the strength of the absorption near the edge is uncertain. Where that absorption is strong, the index is uncertain too, even at long wavelengths. In a magnet one shift for all transitions is crude, and those within an ion's own shell, which colour many such crystals, are missing. Its magnetic order, with its orbitals, has less symmetry than the given structure, and so adds to any difference between polarisations. Domains, or warmth, would average that part out. With Am, spin–orbit coupling could lower the edge by anything from almost nothing to about 1.2 eV, and no value from this spectrum is corrected for that. If p, d or f levels of Am form a band edge, spin–orbit coupling mixes them, which can brighten a weak or forbidden transition, though not one that parity forbids. r²SCAN misplaces the f levels of Am, so the transitions from or to them are unreliable.", "The order of its spins splits polarisations that the given structure makes alike, so the spread of the onsets is unsure, and the birefringence may owe something to that order.", "The remaining notes are on the crystal's structure and ground state.", "The ground state's moments on americium are the spins alone, without the orbital moments that spin–orbit coupling brings. The real moments on americium, and their order, may be quite different, or they may vanish.", "A distortion to a lower symmetry strains the crystal by up to 0.5% and shifts atoms by up to 0.08 Å, which is averaged out in the structure that is given."]}, "run_times": {"this_property": ["HSE06 single point with band energies, 2 runs (10 atoms, 48 k-points, bands at 5 k-points, spin-polarised): 2.4 to 4.0 min each on 16 vCPUs (Intel Xeon).", "PBEsol+U single point, 2 runs (10 atoms, 16 k-points, spin-polarised): 9 to 16 s each on 4 vCPUs (Intel Xeon).", "PBEsol+U search for the lowest filling of the orbitals (10 atoms, 16 k-points, spin-polarised, light settings): 31 s on 4 vCPUs (Intel Xeon).", "r²SCAN single point with independent-particle optics, 2 runs (10 atoms, 6×6×6 k-mesh, spin-polarised): 32 s (1 k-point for the optics, 47 empty bands) and 8.6 min (69 empty bands, k·p interpolation between the k-points) on 16 vCPUs (Intel Xeon).", "Together these used 4.2 vCPU-hours."]}}